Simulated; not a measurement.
{"material": "PtAl₂ on 4H-SiC(0001)", "family": "contacts to silicon carbide", "design": {"semiconductor": "4H-SiC", "face": "(0001)", "contact": "PtAl2"}, "name": "PtAl₂ on 4H-SiC(0001)", "semiconductor": "4H-SiC", "semiconductor_face": "(0001)", "contact": "PtAl2", "contact_structure": "relaxed from COD 9009032", "contact_space_group": "Fm-3m", "spin": "none, so any magnetic order is left out", "terminating_element": null, "segregated_element": null, "method": "Periodic cells of alternating semiconductor and contact, each with two interfaces and its own orientation of the contact, which takes the strain. The learned potential PET-MAD chose each cell's endings and arrangement. Our DFT code then relaxed all but the semiconductor's middle in r²SCAN (PAW, 480 eV). A barrier joins r²SCAN's Fermi level to the bulk's HSE06 band edges through the electrostatic potential in that middle, with spin–orbit coupling in the valence edge. It is the named face's, and the interface energy is the mean of that face's and the opposite one's. The interface energy is against the bulk semiconductor and the strained contact, whose strain energy is the learned potential's, at the chemical potentials given, which are in the middle of any range that is left free, and against the pure element for any added atoms. That with no reservoir has each cell at the potentials that favour it least, of those that the two crystals allow. A relaxation has settled once its forces are under 0.12 eV/Å and the next step promises under 0.03 eV, or once they are under 0.35 eV/Å and two steps have gained under 0.03 eV.", "check_against_measurements": {"summary": "This method failed its comparison with measurements on such contacts. Against 8 published barriers of cleanly laid or reacted contacts on bare 6H-SiC, it was 0.39 eV off (root mean square), and 0.18 eV too high on average. Seven more, on oxygen-covered 3C-SiC, were 0.71 eV too low. Over all 15, the difference between two contacts was 0.51 eV off, which is worse than the 0.41 eV of predicting none, and had the right sign in only 12 of 23 pairs that differ by 0.2 eV or more. Most compounds, and interface energies, are unchecked. The calculated gaps are 0.11 to 0.14 eV under the measured ones in Hara's thesis (Kyoto University). So these values are this method's, and aren't known to be a real contact's.", "properties": {}}, "notes": ["with one cell, the barrier is that of the arrangement found, and another search could give a different one", "on this polar face the barrier is rough, as the potential's slope in the semiconductor's middle is followed in a straight line to the face", "every interface is clean and at 0 K; the search lets the outer 3 to 4 Å of each crystal mix, which for a reactive metal can take up most or all of the contact, as that may be only 11 Å thick", "the search is short and can miss the lowest arrangement, and the barriers have no image lowering or band bending", "the k-mesh is shifted to leave out the zone's centre, so states at a band's very edge aren't sampled; a negative barrier means that the Fermi level lies in the band, and its size is rough", "VASP supplied the band edges' small steps from the k-mesh to the true extrema, and the spin–orbit shift", "the search could add or remove outer atoms, so the element that meets the contact needn't be the one that usually ends this face"], "electron_barrier_eV": 1.44, "hole_barrier_eV": 1.69, "hse06_band_gap_eV": 3.14, "interface_energy_J_per_m2": 2.08, "interface_energy_with_no_reservoir_J_per_m2": 3.24, "values_are": "means over the cells", "cells_without_a_result": 0, "barrier_standard_error_eV": 0.27, "barrier_standard_error_is": "from the 0.27 eV by which such a contact's cells usually scatter", "chemical_potentials_against_the_elements_eV": {"Si": -0.36, "C": -0.36, "Pt": -1.45, "Al": -0.73}, "cells": [{"contact_face": "(111)", "contact_strains_percent": [-2.5, -2.5], "area_angstrom2": 57.4, "formula": "C56Al32Pt20Si63", "electron_barrier_eV": 1.44, "hole_barrier_eV": 1.69, "interface_energy_J_per_m2": 2.08, "rough_electron_barrier_at_the_opposite_face_eV": 1.35, "k_mesh": [4, 4, 1], "largest_force_eV_per_angstrom": 0.051, "relaxation_settled": true, "thickest_mixed_layer_angstrom": 0.0, "contact_atoms": 52, "contact_atoms_over_3.6_angstrom_from_the_semiconductors": 36, "structure_from_the_learned_potential": {"lattice_angstrom": [[-1.538, 7.991, 0.0], [-6.152, -5.327, 0.0], [-3.081, -1.777, 37.852]], "species": ["Al", "Al", "Al", "Al", "Al", "Al", "Al", "Al", "Pt", "Pt", "Pt", "Pt", "Si", "Si", "Si", "Si", "Si", "Si", "Si", "C", "C", "C", "C", "C", "C", "C", "Si", "Si", "Si", "Si", "Si", "Si", "Si", "C", "C", "C", "C", "C", "C", "C", "Si", "Si", "Si", "Si", "Si", "Si", "Si", "C", "C", "C", "C", "C", "C", "C", "Si", "Si", "Si", "Si", "Si", "Si", "Si", "C", "C", "C", "C", "C", "C", "C", "Si", "Si", "Si", "Si", "Si", "Si", "Si", "C", "C", "C", "C", "C", "C", "C", "Si", "Si", "Si", "Si", "Si", "Si", "Si", "C", "C", "C", "C", "C", "C", "C", "Si", "Si", "Si", "Si", "Si", "Si", "Si", "C", "C", "C", "C", "C", "C", "C", "Si", "Si", "Si", "Si", "Si", "Si", "Si", "C", "C", "C", "C", "C", "C", "C", "Si", "Si", "Si", "Si", "Si", "Si", "Si", "Pt", "Pt", "Pt", "Pt", "Al", "Al", "Al", "Al", "Al", "Al", "Al", "Al", "Pt", "Pt", "Pt", "Pt", "Al", "Al", "Al", "Al", "Al", "Al", "Al", "Al", "Pt", "Pt", "Pt", "Pt", "Al", "Al", "Al", "Al", "Al", "Al", "Al", "Al", "Pt", "Pt", "Pt", "Pt"], "cartesian_positions_angstrom": [[-4.615, 2.663, -13.926], [-0.864, 1.335, -13.849], [-1.491, 5.409, -13.848], [-3.8, -1.416, -13.847], [-3.309, 0.833, -12.33], [-3.688, 4.71, -12.326], [-6.855, 2.445, -12.326], [-6.158, -1.771, -12.158], [-1.055, 1.074, -11.25], [-1.626, 5.702, -11.247], [-3.476, -1.446, -11.247], [-4.616, 2.661, -11.252], [-1.539, -0.887, -9.88], [-5.975, 1.308, -9.82], [-5.102, 4.515, -9.819], [-2.768, 2.155, -9.817], [-1.394, 4.084, -9.608], [-5.92, -3.252, -9.61], [-4.992, -0.847, -9.606], [-1.538, -0.89, -7.96], [-4.628, 4.448, -7.945], [-6.154, 1.756, -7.946], [-3.061, 1.779, -7.943], [-6.16, -3.536, -7.782], [-1.519, 4.436, -7.78], [-4.624, -0.905, -7.778], [-3.091, 3.556, -7.27], [-6.15, 3.534, -7.27], [-1.534, 6.222, -7.269], [-4.602, 0.895, -7.268], [-1.547, 0.885, -7.269], [-3.071, -1.785, -7.268], [-6.152, -1.778, -7.125], [-1.548, 0.881, -5.365], [-3.087, 3.551, -5.365], [-6.151, -1.777, -5.277], [-1.538, 6.227, -5.365], [-3.065, -1.782, -5.365], [-4.608, 0.897, -5.364], [-6.146, 3.541, -5.366], [-6.152, -3.566, -4.718], [-1.549, 4.446, -4.718], [-4.602, -0.883, -4.718], [-6.148, 1.775, -4.727], [-1.538, -0.888, -4.726], [-3.078, 1.779, -4.726], [-4.616, 4.435, -4.727], [-6.152, -3.552, -2.836], [-1.538, 4.44, -2.836], [-4.614, -0.888, -2.836], [-6.152, 1.776, -2.836], [-1.538, -0.888, -2.836], [-3.076, 1.776, -2.836], [-4.614, 4.44, -2.836], [-4.614, -2.664, -2.205], [-6.152, 0.0, -2.205], [-3.076, 0.0, -2.205], [-4.614, 2.664, -2.205], [0.0, 0.0, -2.205], [-1.538, 2.664, -2.205], [-3.076, 5.327, -2.205], [-4.614, -2.664, -0.312], [-6.152, 0.0, -0.312], [-3.076, 0.0, -0.312], [-4.614, 2.664, -0.312], [0.0, 0.0, -0.312], [-1.538, 2.664, -0.312], [-3.076, 5.327, -0.312], [-6.152, -3.552, 0.312], [-1.538, 4.44, 0.312], [-4.614, -0.888, 0.312], [-6.152, 1.776, 0.312], [-1.538, -0.888, 0.312], [-3.076, 1.776, 0.312], [-4.614, 4.44, 0.312], [-6.152, -3.552, 2.199], [-1.538, 4.44, 2.199], [-4.614, -0.888, 2.199], [-6.152, 1.776, 2.199], [-1.538, -0.888, 2.199], [-3.076, 1.776, 2.199], [-4.614, 4.44, 2.199], [-1.538, 0.888, 2.83], [-3.076, 3.552, 2.83], [-6.152, -1.776, 2.83], [-1.538, 6.215, 2.83], [-3.076, -1.776, 2.83], [-4.614, 0.888, 2.83], [-6.152, 3.552, 2.83], [-1.538, 0.89, 4.729], [-3.076, 3.551, 4.729], [-6.149, -1.775, 4.724], [-1.537, 6.217, 4.727], [-3.077, -1.775, 4.724], [-4.611, 0.89, 4.729], [-6.151, 3.556, 4.724], [-6.15, -3.55, 5.35], [-1.534, 4.437, 5.345], [-4.612, -0.887, 5.35], [-6.15, 1.782, 5.345], [-1.542, -0.888, 5.345], [-3.075, 1.777, 5.362], [-4.614, 4.441, 5.35], [-1.55, -0.894, 7.234], [-1.524, 4.433, 7.233], [-6.151, 1.793, 7.234], [-4.612, 4.443, 7.243], [-6.149, -3.552, 7.244], [-4.616, -0.887, 7.243], [-3.076, 1.777, 7.265], [-3.06, 5.317, 7.849], [-1.555, 7.985, 7.85], [-6.149, 0.021, 7.85], [-4.612, -2.662, 7.882], [-3.083, -0.008, 7.888], [-1.526, 2.663, 7.888], [-4.618, 2.676, 7.889], [-3.025, 5.29, 9.736], [-6.145, 0.065, 9.737], [-0.06, -0.023, 9.739], [-4.614, -2.661, 9.786], [-1.508, 2.654, 9.802], [-3.101, -0.019, 9.802], [-4.62, 2.698, 9.803], [-3.076, 1.778, 10.405], [-1.582, -0.951, 10.435], [-1.462, 4.435, 10.435], [-6.184, 1.848, 10.436], [-6.119, -3.601, 10.443], [-4.675, -0.887, 10.443], [-4.585, 4.496, 10.446], [-3.772, 5.739, 12.498], [-6.154, -0.822, 12.499], [-6.983, 3.074, 12.5], [-3.082, 1.772, 12.748], [-0.736, 2.303, 13.318], [-4.708, 3.55, 13.315], [-3.792, -0.528, 13.318], [-1.528, 6.218, 13.391], [-6.135, -0.866, 15.039], [-6.951, 3.107, 15.039], [-3.825, 5.743, 15.037], [-3.075, 1.774, 15.226], [-0.751, 2.248, 15.967], [-3.824, -0.477, 15.964], [-1.534, 6.214, 15.992], [-4.648, 3.549, 15.964], [-5.387, 1.308, 16.914], [-2.322, 4.012, 16.914], [-4.612, -2.665, 16.909], [-1.514, 0.002, 16.914], [-0.782, 2.231, 18.551], [-3.829, -0.445, 18.55], [-1.54, 6.213, 18.574], [-4.623, 3.533, 18.55], [-1.534, 0.017, 19.496], [-4.616, -2.667, 19.467], [-2.33, 3.988, 19.495], [-5.37, 1.313, 19.495], [-6.169, -0.904, 20.415], [-3.078, 1.774, 20.474], [-6.903, 3.099, 20.416], [-3.852, 5.789, 20.416], [-1.526, 0.043, 22.085], [-4.62, -2.666, 22.058], [-2.362, 3.988, 22.083], [-5.359, 1.291, 22.084], [-3.86, 5.83, 22.974], [-6.87, 3.082, 22.974], [-3.082, 1.775, 23.101], [-6.206, -0.928, 22.973]]}, "structure_relaxed_in_r2scan": {"lattice_angstrom": [[-1.538, 7.991, 0.0], [-6.152, -5.327, 0.0], [-3.056, -1.733, 37.776]], "species": ["Al", "Al", "Al", "Al", "Al", "Al", "Al", "Al", "Pt", "Pt", "Pt", "Pt", "Si", "Si", "Si", "Si", "Si", "Si", "Si", "C", "C", "C", "C", "C", "C", "C", "Si", "Si", "Si", "Si", "Si", "Si", "Si", "C", "C", "C", "C", "C", "C", "C", "Si", "Si", "Si", "Si", "Si", "Si", "Si", "C", "C", "C", "C", "C", "C", "C", "Si", "Si", "Si", "Si", "Si", "Si", "Si", "C", "C", "C", "C", "C", "C", "C", "Si", "Si", "Si", "Si", "Si", "Si", "Si", "C", "C", "C", "C", "C", "C", "C", "Si", "Si", "Si", "Si", "Si", "Si", "Si", "C", "C", "C", "C", "C", "C", "C", "Si", "Si", "Si", "Si", "Si", "Si", "Si", "C", "C", "C", "C", "C", "C", "C", "Si", "Si", "Si", "Si", "Si", "Si", "Si", "C", "C", "C", "C", "C", "C", "C", "Si", "Si", "Si", "Si", "Si", "Si", "Si", "Pt", "Pt", "Pt", "Pt", "Al", "Al", "Al", "Al", "Al", "Al", "Al", "Al", "Pt", "Pt", "Pt", "Pt", "Al", "Al", "Al", "Al", "Al", "Al", "Al", "Al", "Pt", "Pt", "Pt", "Pt", "Al", "Al", "Al", "Al", "Al", "Al", "Al", "Al", "Pt", "Pt", "Pt", "Pt"], "cartesian_positions_angstrom": [[-4.617, 2.676, -13.926], [-0.864, 1.344, -13.848], [-1.476, 5.395, -13.851], [-3.806, -1.416, -13.855], [-3.306, 0.868, -12.358], [-3.693, 4.73, -12.344], [-6.837, 2.458, -12.355], [-6.118, -1.748, -12.206], [-1.072, 1.017, -11.258], [-1.624, 5.744, -11.258], [-3.465, -1.421, -11.269], [-4.618, 2.679, -11.283], [-1.543, -0.907, -9.868], [-5.958, 1.304, -9.825], [-5.124, 4.527, -9.83], [-2.755, 2.178, -9.838], [-1.4, 4.117, -9.612], [-5.945, -3.269, -9.617], [-4.976, -0.858, -9.603], [-1.539, -0.89, -7.956], [-4.631, 4.451, -7.949], [-6.15, 1.758, -7.949], [-3.058, 1.786, -7.951], [-6.159, -3.533, -7.782], [-1.519, 4.436, -7.779], [-4.626, -0.906, -7.777], [-3.093, 3.556, -7.272], [-6.148, 3.537, -7.27], [-1.532, 6.222, -7.27], [-4.6, 0.898, -7.27], [-1.547, 0.889, -7.272], [-3.072, -1.785, -7.266], [-6.153, -1.776, -7.121], [-1.547, 0.882, -5.364], [-3.087, 3.551, -5.364], [-6.153, -1.776, -5.277], [-1.538, 6.228, -5.363], [-3.065, -1.782, -5.361], [-4.608, 0.896, -5.364], [-6.146, 3.543, -5.364], [-6.152, -3.564, -4.72], [-1.549, 4.447, -4.72], [-4.602, -0.884, -4.72], [-6.148, 1.776, -4.728], [-1.538, -0.888, -4.726], [-3.077, 1.777, -4.729], [-4.614, 4.436, -4.727], [-6.152, -3.552, -2.836], [-1.538, 4.44, -2.836], [-4.614, -0.888, -2.836], [-6.152, 1.776, -2.836], [-1.538, -0.888, -2.836], [-3.076, 1.776, -2.836], [-4.614, 4.44, -2.836], [-4.614, -2.664, -2.205], [-6.152, 0.0, -2.205], [-3.076, 0.0, -2.205], [-4.614, 2.664, -2.205], [0.0, 0.0, -2.205], [-1.538, 2.664, -2.205], [-3.076, 5.327, -2.205], [-4.614, -2.664, -0.312], [-6.152, 0.0, -0.312], [-3.076, 0.0, -0.312], [-4.614, 2.664, -0.312], [0.0, 0.0, -0.312], [-1.538, 2.664, -0.312], [-3.076, 5.327, -0.312], [-6.152, -3.552, 0.312], [-1.538, 4.44, 0.312], [-4.614, -0.888, 0.312], [-6.152, 1.776, 0.312], [-1.538, -0.888, 0.312], [-3.076, 1.776, 0.312], [-4.614, 4.44, 0.312], [-6.152, -3.552, 2.199], [-1.538, 4.44, 2.199], [-4.614, -0.888, 2.199], [-6.152, 1.776, 2.199], [-1.538, -0.888, 2.199], [-3.076, 1.776, 2.199], [-4.614, 4.44, 2.199], [-1.538, 0.888, 2.83], [-3.076, 3.552, 2.83], [-6.152, -1.776, 2.83], [-1.538, 6.215, 2.83], [-3.076, -1.776, 2.83], [-4.614, 0.888, 2.83], [-6.152, 3.552, 2.83], [-1.54, 0.888, 4.726], [-3.077, 3.549, 4.726], [-6.15, -1.778, 4.721], [-1.539, 6.214, 4.725], [-3.079, -1.778, 4.721], [-4.614, 0.888, 4.726], [-6.154, 3.553, 4.721], [-6.153, -3.552, 5.348], [-1.535, 4.434, 5.343], [-4.614, -0.89, 5.348], [-6.152, 1.781, 5.343], [-1.544, -0.891, 5.342], [-3.078, 1.774, 5.358], [-4.616, 4.438, 5.346], [-1.553, -0.899, 7.226], [-1.526, 4.431, 7.227], [-6.156, 1.789, 7.228], [-4.616, 4.44, 7.236], [-6.152, -3.556, 7.239], [-4.618, -0.891, 7.237], [-3.079, 1.776, 7.255], [-3.063, 5.311, 7.843], [-1.562, 7.982, 7.845], [-6.15, 0.018, 7.845], [-4.616, -2.666, 7.876], [-3.086, -0.008, 7.88], [-1.531, 2.658, 7.882], [-4.62, 2.673, 7.881], [-3.026, 5.285, 9.729], [-6.147, 0.063, 9.73], [-0.067, -0.028, 9.735], [-4.618, -2.666, 9.771], [-1.514, 2.647, 9.795], [-3.104, -0.019, 9.793], [-4.62, 2.692, 9.797], [-3.078, 1.773, 10.401], [-1.588, -0.952, 10.41], [-1.466, 4.428, 10.417], [-6.187, 1.837, 10.408], [-6.121, -3.596, 10.429], [-4.673, -0.895, 10.431], [-4.596, 4.492, 10.427], [-3.741, 5.687, 12.473], [-6.149, -0.83, 12.485], [-7.017, 3.049, 12.48], [-3.095, 1.733, 12.753], [-0.737, 2.304, 13.28], [-4.735, 3.528, 13.266], [-3.786, -0.602, 13.259], [-1.514, 6.193, 13.4], [-6.112, -0.867, 15.014], [-6.943, 3.101, 15.02], [-3.794, 5.718, 15.004], [-3.046, 1.767, 15.248], [-0.742, 2.236, 15.912], [-3.789, -0.499, 15.901], [-1.517, 6.194, 15.965], [-4.639, 3.504, 15.891], [-5.37, 1.281, 16.883], [-2.311, 3.991, 16.872], [-4.597, -2.7, 16.83], [-1.491, -0.018, 16.896], [-0.758, 2.264, 18.492], [-3.784, -0.41, 18.474], [-1.513, 6.24, 18.522], [-4.585, 3.557, 18.479], [-1.493, 0.041, 19.464], [-4.588, -2.643, 19.374], [-2.308, 4.016, 19.446], [-5.342, 1.328, 19.45], [-6.14, -0.906, 20.328], [-3.061, 1.786, 20.41], [-6.864, 3.112, 20.346], [-3.842, 5.807, 20.334], [-1.478, 0.097, 22.024], [-4.593, -2.604, 21.969], [-2.342, 4.042, 22.014], [-5.331, 1.356, 22.03], [-3.846, 5.889, 22.897], [-6.823, 3.155, 22.914], [-3.049, 1.818, 23.023], [-6.186, -0.886, 22.894]]}}], "notes_on_the_results": {"notes": ["the search could add or remove atoms at the chemical potentials given, as if from a reservoir, and the interface energy includes what that gained; had the two crystals been their only source, with pure elements left over, the same cells would give 3.24 J/m², or less if those elements reacted in turn"]}, "run_times": ["structure search with the learned potential PET-MAD (171 atoms): 894 s on 16 vCPUs (AMD EPYC).", "r²SCAN relaxation in our DFT code (171 atoms): 224 s on 16 vCPUs (AMD EPYC).", "r²SCAN single point in our DFT code (171 atoms): 603 s on 16 vCPUs (AMD EPYC)."]}